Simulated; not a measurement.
{"formula": "SrMnAsO6", "space_group": "P312", "property": "magnetic ordering temperature, exchange couplings and magnons", "method": {"name": "r²SCAN linear response, with a classical Monte Carlo", "program": "The DFT code and UppASD 6.0.2"}, "notes": ["The spins are turned slightly, with all the electrons free to relax, and the energy is mapped on E = −Σ J e·e over pairs of unit vectors, so a positive J favours parallel spins.", "The response leaves out the U with which the crystal was relaxed.", "The Curie–Weiss temperature is much rougher than an ordering temperature, and can have the wrong sign where couplings compete.", "A coupling's neighbours are the number of such pairs that an atom of its first site has, on average.", "The remaining notes are on the crystal's structure and ground state.", "r²SCAN+U can choose the wrong magnetic order, or give one to a crystal that really has none."], "caution": "Some of these results are doubtful; see the notes after them.", "values": {"curie_temperature_K": 237, "mean_field_temperature_K": 354, "curie_weiss_temperature_K": 354, "model_keeps_the_order": true, "magnon_bandwidth_meV": 137, "spin_wave_stiffness_meV_Å2": 284, "exchange_stiffness_pJ_per_m": 2.0, "mean_spins_with_what_they_induce_μB": {"Mn": 2.0}, "chief_couplings": [{"pair": "Mn–Mn", "distance_Å": 4.9, "neighbours": 6, "J_meV": 14.0}, {"pair": "Mn–Mn", "distance_Å": 7.33, "neighbours": 6, "J_meV": 0.5}, {"pair": "Mn–Mn", "distance_Å": 7.33, "neighbours": 6, "J_meV": 0.1}, {"pair": "Mn–Mn", "distance_Å": 9.81, "neighbours": 6, "J_meV": 0.47}]}, "structure": {"cell": {"a": 4.905, "c": 5.447}, "sites": [["Sr", "1a", 0, 0, 0], ["Mn", "1d", "1/3", "2/3", 0.5], ["As", "1f", "2/3", "1/3", 0.5], ["O", "6l", 0.3871, 0.0075, 0.3082]], "relaxed_in": "r²SCAN+U (U = 1.7 eV on Mn)", "starting_structure": "a calculated one from the Alexandria database"}, "ground_state": {"method": "r²SCAN+U", "program": "dft", "energy_above_hull_meV_per_atom": 107, "magnetic_order": "ferromagnetic"}, "notes_on_the_results": {"notes": ["An oxide or a halide without a gap is often a false metal, whose couplings can be far from the real crystal's.", "In this calculation it is a metal.", "All of one atom's couplings add up to: Mn +91.6 meV. The model fades them out between 12 and 24 Å, and each sum is of the faded ones, though the chief couplings are given whole.", "In the model this order is stable against every small turn, so no spiral, canting or other order lies lower.", "The magnons are from linear spin-wave theory without anisotropy. Their stiffness is the geometric mean of three principal values that run from 61 to 610 meV Å². The higher magnons would be broadened by the electrons' spin flips.", "The response is on a k-mesh of 900 points, with a smearing of 0.1 eV.", "A metal's distant couplings converge slowly. In our test on 142 metals of up to 16 atoms, by the force theorem, a k-mesh 1.5 times as fine, with the couplings faded out by 36 Å, changed the mean-field temperature by a median 1%. It changed those stiffnesses and magnon speeds that we would give as values by a median 3%, and one in ten by over 14%, and it reversed the order's stability against small turns in 9 of the metals.", "The remaining notes are on the crystal's structure and ground state.", "The Mn ions lie on a symmetry axis and, by a rough count from the net moment, may have their d level partly filled, and no run started from a Jahn–Teller distortion that alternates from ion to ion. So r²SCAN+U could have missed a gap that needs such a distortion, or an order of the orbitals or charges.", "The crystal comes out as a metal with its U, which suits insulators: a U favours moments, and an order of charges or orbitals that would open a gap can be missed."]}, "run_times": {"this_property": ["r²SCAN single point (9 atoms, 150 k-points, spin-polarised, light settings): 18 s on 4 vCPUs (AMD EPYC).", "r²SCAN single point with exchange couplings (9 atoms, 900 k-points, spin-polarised): 16 min on 4 vCPUs (Intel Xeon).", "UppASD, classical Heisenberg Monte Carlo temperature scan with the model's ground state and spin waves (1 spin and 262 couplings per cell, supercells of some thousands of spins): 2.2 min on 2 vCPUs (AMD EPYC).", "Together these used 70 vCPU-minutes."]}}